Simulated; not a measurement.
{"formula": "CoRuAs6", "space_group": "C2/m", "property": "Bader charges", "method": {"name": "r²SCAN, with Bader's analysis of the density", "program": "our DFT code", "known_error": "In our tests on over 100 crystals, our DFT code's and VASP's mean charges of an element differed by 0.01 e in the median, and by about 0.3 e at most, in perchlorates, where our DFT code's match a calculation with all the electrons."}, "notes": ["Sites are numbered by element in the order of the structure's list, and are given only where an element's atoms differ by 0.05 e or more.", "A Bader charge is not an oxidation state: in a salt it's usually smaller, and in an alloy it also counts how the atoms share the space.", "Our own script averages the atoms' charges, and gives any maximum of the density on a bond between two like atoms of a non-metal or metalloid to those atoms.", "Electrons between the atoms, as in an electride, count as an atom's unless the density has a maximum there.", "The remaining notes are on the crystal's structure and ground state.", "r²SCAN puts the magnetic metals Cr, Fe and Co too low in energy beside many of their compounds, so one that has been made can seem unstable, most of all where that element is among its competing phases."], "structure": {"cell": {"a": 11.767, "b": 8.34, "c": 8.364, "beta": 134.6}, "sites": [["Co", "4e", 0.25, 0.25, 0], ["Ru", "4f", 0.25, 0.25, 0.5], ["As", "4i", 0.1476, 0, 0.2939], ["As", "4i", 0.1597, 0, 0.0085], ["As", "8j", 0.0062, 0.3512, 0.8535], ["As", "8j", 0.1485, 0.1533, 0.6546]], "relaxed_in": "r²SCAN", "starting_structure": "a calculated one from the Alexandria database"}, "values": {"mean_charges_e": {"Co": 0.15, "Ru": -0.02, "As": -0.02}, "charges_of_unlike_sites_e": {"As1": 0.02, "As2": -0.05, "As3": -0.03, "As4": -0.02}, "mean_basin_volumes_Å3": {"Co": 11.7, "Ru": 16.9, "As": 19.5}}, "ground_state": {"method": "r²SCAN", "program": "our DFT code", "energy_above_hull_meV_per_atom": 64, "magnetic_order": "none"}, "run_times": {"this_property": ["Our DFT code, r²SCAN single point with Bader charges (16 atoms, 288 k-points): 23 s on 16 vCPUs (AMD EPYC)."]}}